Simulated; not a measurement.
{"formula": "Cs4TlNp3O12", "space_group": "I4/mmm", "property": "electric field gradients and quadrupole couplings", "method": {"name": "r²SCAN+U (U = 1 eV on Np)", "program": "dft", "known_error": "In our tests on 74 crystals, none a known magnet or with a U, 83 quadrupole couplings lay typically 10% from the measured ones, but small ones can be far off, and in four salts with nearly degenerate d orbitals Fe's Mössbauer splittings were mostly 1.6 to 3 times too large."}, "notes": ["The gradients are for atoms at rest. Vzz is the tensor's principal value of largest size. A coupling is the size of eQVzz/h, for the isotope's tabulated quadrupole moment Q (Stone, IAEA, INDC(NDS)-0833, 2021). A site's number counts its element's sites in the structure's order.", "Spin–orbit coupling is left out, which can move the gradients at and beside Tl and Np. In our tests it moved some heavy elements' by next to nothing, and Bi's in Bi₂Se₃ by over half.", "We haven't compared a gradient at Tl with measurement, so the known error doesn't cover it.", "The gradients are those of the magnetic state, whose order, uneven filling of the orbitals or slight distortion can give a site a gradient or an asymmetry that the structure's symmetry forbids. Where it makes a site's atoms differ, the largest is given. An NQR line leaves out the hyperfine field of that order, which would split it.", "The remaining notes are on the crystal's structure and ground state.", "The ground state's moments on neptunium are the spins alone, without the orbital moments that spin–orbit coupling brings. The real moments on neptunium, and their order, may be quite different, or they may vanish.", "With spin–orbit coupling a gap in r²SCAN+U is usually too narrow, so it needn't be nearer the real one than the gap without.", "r²SCAN+U can choose the wrong magnetic order, or give one to a crystal that really has none.", "With a U, an order of the f orbitals can distort a crystal far more than it really does."], "caution": "The crystal's structure or ground state is in some doubt; see the notes after the results.", "structure": {"cell": {"a": 8.99, "c": 8.946}, "sites": [["Cs", "8f", 0.25, 0.25, 0.25], ["Tl", "2a", 0, 0, 0], ["Np", "2b", 0, 0, 0.5], ["Np", "4c", 0, 0.5, 0], ["O", "4d", 0, 0.5, 0.25], ["O", "4e", 0, 0, 0.294], ["O", "8i", 0.2961, 0, 0], ["O", "8j", 0.2598, 0.5, 0]], "relaxed_in": "r²SCAN+U (U = 1 eV on Np)", "starting_structure": "a calculated one from the Alexandria database"}, "values": {"sites": {"Cs": {"Vzz_1e21_V_per_m2": 8.79, "asymmetry": 0.11, "isotope": "133Cs", "quadrupole_coupling_size_MHz": 0.729, "highest_NQR_line_MHz": 0.156}, "Tl": {"Vzz_1e21_V_per_m2": -1.03, "asymmetry": 0.0}, "Np1": {"Vzz_1e21_V_per_m2": null}, "Np2": {"Vzz_1e21_V_per_m2": null}, "O1": {"Vzz_1e21_V_per_m2": 4.24, "asymmetry": 0.0, "Vzz_axis": "along c (towards a neighbouring Np)", "isotope": "17O", "quadrupole_coupling_size_MHz": 2.62, "highest_NQR_line_MHz": 0.787}, "O2": {"Vzz_1e21_V_per_m2": 5.08, "asymmetry": 0.0, "Vzz_axis": "along c (towards a neighbouring Np)", "isotope": "17O", "quadrupole_coupling_size_MHz": 3.14, "highest_NQR_line_MHz": 0.943}, "O3": {"Vzz_1e21_V_per_m2": 4.22, "asymmetry": 0.15, "Vzz_axis": "at right angles to c (towards a neighbouring Np)", "isotope": "17O", "quadrupole_coupling_size_MHz": 2.61, "highest_NQR_line_MHz": 0.78}, "O4": {"Vzz_1e21_V_per_m2": 4.52, "asymmetry": 0.07, "Vzz_axis": "at right angles to c (towards a neighbouring Np)", "isotope": "17O", "quadrupole_coupling_size_MHz": 2.8, "highest_NQR_line_MHz": 0.839}}}, "ground_state": {"method": "r²SCAN+U", "program": "dft", "energy_above_hull_meV_per_atom": 47, "magnetic_order": "antiferromagnetic"}, "notes_on_the_results": {"notes": ["In 10²¹ V/m², Vzz comes out as +91.1 (asymmetry 0.00) at Np1 and +65.8 (asymmetry 0.36) at Np2. That isn't given as a value, since the f shell may be partly filled, and this calculation can't be relied on for which of its orbitals are filled.", "By Löwdin's projections, O1's p orbital along the axis of Vzz holds 1.49 electrons, and the two across it 1.63 each on average; O2's p orbital along the axis of Vzz holds 1.42 electrons, and the two across it 1.57 each on average; O4's p orbital along the axis of Vzz holds 1.49 electrons, and the two across it 1.63 each on average. These counts move charge from anions to cations, so they compare only between sites with like neighbours, and to about 0.03 electron. In our tests an imbalance of under 0.2 electron followed the gradient poorly.", "The remaining notes are on the crystal's structure and ground state.", "The crystal's relaxation began in space group Im-3m with 20 atoms in the primitive cell, and didn't keep that symmetry.", "The electrons with a U may settle in several states, and this is the lowest that a search found in this cell."]}, "run_times": {"this_property": ["r²SCAN+U single point with electric field gradients (20 atoms, 5×5×5 k-mesh, spin-polarised): 88 s on 16 vCPUs (Intel Xeon).", "r²SCAN+U single point (20 atoms, 5×5×5 k-mesh, spin-polarised): 59 s on 16 vCPUs (Intel Xeon).", "Together these used 39 vCPU-minutes."]}}